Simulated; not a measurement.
{"formula": "Na2CdRhF8", "space_group": "Cmmm", "property": "band gap", "method": {"name": "HSE06, without phonons or spin–orbit coupling", "program": "dft", "known_error": "In our one test on a magnet of a 4d or 5d metal HSE06's gap was about 2 eV wider than the measured one, and in 44 magnetic insulators of 3d metals it missed by 0.7 eV on average."}, "notes": ["Whether the gap is direct is judged in the zone of the magnetic cell, which is twice as large as the crystal's primitive cell and folds its bands.", "An atomic sphere holds only a third to three quarters of a 4d or 5d ion's spin.", "The remaining notes are on the crystal's structure and ground state.", "r²SCAN can choose the wrong magnetic order, or give one to a crystal that really has none."], "caution": "The crystal's structure or ground state is in some doubt; see the notes after the results.", "values": {"band_gap_eV": 2.28, "gap_type": "direct", "least_direct_gap_eV": 2.28, "sizes_of_the_largest_moments_within_atomic_spheres_μB": {"Rh": 0.62}}, "structure": {"cell": {"a": 6.926, "b": 7.145, "c": 6.876}, "sites": [["Na", "4k", 0, 0, 0.2475], ["Cd", "2b", 0.5, 0, 0], ["Rh", "2c", 0.5, 0, 0.5], ["F", "4g", 0.2022, 0, 0], ["F", "4h", 0.2263, 0, 0.5], ["F", "8n", 0, 0.3175, 0.2926]], "relaxed_in": "r²SCAN", "starting_structure": "a calculated one from the Alexandria database"}, "ground_state": {"method": "r²SCAN", "program": "dft", "energy_above_hull_meV_per_atom": 53, "band_gap_eV": 0.54, "magnetic_order": "antiferromagnetic", "kind_of_order_is_decided_in_this_method": false}, "notes_on_the_results": {"notes": ["The remaining notes are on the crystal's structure and ground state.", "The crystal's relaxation began in space group P2/m with 12 atoms in the primitive cell, and ended within 0.03 Å of the higher symmetry of space group Cmmm.", "The magnetic order is undecided, since the lowest states are too close to rank with confidence.", "The gap depends on the order: in r²SCAN and on the same k-points, another state, with a net moment of 1.0 μB per formula unit, has a gap that is 0.12 eV narrower.", "The ground state leaves out spin–orbit coupling, which is strong on Rh, and can change or remove the moments, and with them the order and any gap."]}, "run_times": {"this_property": ["HSE06 single point with band energies (24 atoms, 3×3×3 k-mesh, bands at 7 k-points, spin-polarised): 2.2 min on 16 vCPUs (Intel Xeon)."]}}